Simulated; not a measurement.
{"formula": "ZnPt3O6", "space_group": "Cmmm", "property": "refractive index and optical absorption", "method": {"name": "r²SCAN by independent particles, moved to HSE06's gap, without excitons, local fields, phonons or spin–orbit coupling", "program": "dft", "known_error": "In our tests on 54 crystals with direct gaps over 1.2 eV, it missed the refractive index measured below the gap by 3% on average, while Abbe numbers were about a quarter too high, and absorption near the edge was often only half the measured."}, "notes": ["The onsets share the error of HSE06's gap. We have no test on such crystals, and in our tests on nine compounds of Pd, Pt or Ir without moments, none an oxide, fluoride or chloride, HSE06 missed the measured gap by 0.3 eV on average, either way.", "Coordinates of k are in the reciprocal axes of the conventional cell.", "The remaining notes are on the crystal's structure and ground state.", "The gap of an oxide of Zn, Cd, In or tetravalent Sn in r²SCAN is often half the real one."], "caution": "Some of these results are doubtful; see the notes after them.", "structure": {"cell": {"a": 7.112, "b": 9.937, "c": 3.174}, "sites": [["Zn", "2a", 0, 0, 0], ["Pt", "2b", 0.5, 0, 0], ["Pt", "4f", 0.25, 0.25, 0.5], ["O", "4j", 0, 0.1492, 0.5], ["O", "8p", 0.2109, 0.3722, 0]], "relaxed_in": "r²SCAN", "starting_structure": "a calculated one from the Materials Project"}, "values": {"refractive_index_at_long_wavelengths": 3.05, "electronic_permittivity": 9.36, "refractive_index_at_589_nm": 3.03, "refractive_index_at_589_nm_by_polarisation": {"along a": 3.18, "along b": 3.23, "along c": 2.69}, "birefringence_at_long_wavelengths": 0.468, "birefringence_at_589_nm": 0.542, "abbe_number": null, "onset_of_direct_absorption_at_1_per_μm_eV": 1.38, "onset_above_band_gap_eV": 0.16, "onset_of_direct_absorption_at_10_per_μm_eV": 1.71, "direct_absorption_at_589_nm_per_μm": 6.6, "efficiency_of_an_ideal_solar_cell_0.5_μm_thick_by_direct_absorption_percent": 28.6}, "ground_state": {"method": "r²SCAN", "program": "dft", "energy_above_hull_meV_per_atom": 0, "magnetic_order": "none"}, "notes_on_the_results": {"notes": ["Every transition is moved up by 0.72 eV, which makes the least direct gap 1.28 eV, as in HSE06. The band gap in HSE06 is 1.23 eV, and without phonons nothing is absorbed between the two.", "The transition across r²SCAN's least direct gap, at a point near k = (0, 0.64, 0.5), is forbidden or nearly so: its Kane energy 2|p|²/m is under 0.01 eV. No transition at that point up to 3.0 eV higher has a mean Kane energy of 1 eV.", "Some polarisation reaches 1 per μm at 1.35 eV, and each has done so by 1.69 eV. But they don't all reach it at once until 2.57 eV. By axis, it is first reached at 1.44 eV along a, 1.68 eV along b and 1.35 eV along c.", "Up to 8 eV, the mean ε₂, smoothed, has peaks of 4.7 at 1.8 eV, 10 at 3.5 eV and 8.9 at 4.1 eV.", "Light of 589 nm lies above the direct gap, so the index there is the real part of a complex one, which we haven't tested and which can change fast with the wavelength. The mean index rises by 0.7892 from 656 to 486 nm, for an Abbe number of 2.6, which doesn't count, since the crystal absorbs at or near those wavelengths.", "The mean indices, the absorption, its onsets and the efficiency are from n and k averaged over the three principal polarisations, whose permittivities are the eigenvalues of the complex tensor. The electronic permittivity is the mean of those eigenvalues in the static limit, and so needn't be the mean index squared. At 589 nm the three polarisations have indices of 2.69, 3.18 and 3.23, and coefficients 4πk/λ of 19, 0.07 and 0.55 per μm. Where the polarisations differ much, a real film or powder can be far from their mean, depending on its grains' size and orientation.", "Sunlight (AM1.5G) offers 38.8 mA/cm² above the band gap of 1.23 eV, of which a film 500 nm thick on a mirror, with no reflection at its front, absorbs 33.5. With only the radiative loss of a perfect absorber with that gap, a film's efficiency would be 28.6%. That is as uncertain as the absorption near the edge.", "The shift exceeds the gap that it corrects, so the strength of the absorption near the edge is uncertain. If p, d or f levels of Pt form a band edge, spin–orbit coupling mixes them, which can brighten a weak or forbidden transition, though not one that parity forbids, and can shrink the spread between polarisations.", "Spin–orbit coupling, which is left out, narrows the least direct gap by 0.16 eV, and may move the onsets by as much. The absorption at 589 nm could then be much stronger."]}, "run_times": {"this_property": ["HSE06 single point with band energies (10 atoms, 150 k-points, bands at 4 k-points): 56 s on 16 vCPUs (AMD EPYC).", "r²SCAN single point with independent-particle optics, 2 runs (10 atoms, 288 k-points): 9 s (1 k-point for the optics, 28 empty bands) and 3.8 min (42 empty bands) on 4 vCPUs (AMD EPYC).", "Together these used 31 vCPU-minutes."]}}